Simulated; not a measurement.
{"step": "Ni(tmeda)Cl2* + H* → Ni(tmeda)Cl* + HCl*", "covered_by": "H*, 4 in the cell, or 2.6 a nm²", "abbreviations": {"tmeda": "tetramethylethylenediamine, C6H16N2"}, "face": "NiSi(111)", "about": "Part of a network of reactions for the thermal atomic layer deposition of NiSi on itself. The slab was cut from the crystal at rev-vdW-DF2's lattice (a = 5.156, b = 3.364, c = 5.600 Å), and is 8.2 Å thick, with its lowest 57% of atoms held and Ni and Si outermost. In rev-vdW-DF2 it had the lowest surface energy, by only 1 to 3%, of 39 endings of 9 low-index faces that aren't polar, each in its smallest cell, at chemical potentials midway between those of the film's equilibria with its two neighbouring solids. In rev-vdW-DF2's tests of this slab with Cl, CO and an adatom, a finer k-mesh than the energies' moved an energy of adsorption by up to 0.01 eV (0.8%), a wider cell (where the site was the same) by 0.009 eV (0.7%), and more held layers by 0.03 eV (2.3%), where the percentages are of those energies' mean size.", "method": "Plane-wave PAW DFT in our DFT code. rev-vdW-DF2 made the structures and vibrations, from starts that learned potentials proposed, and r²SCAN+rVV10, optB88-vdW and RPBE are single points on those structures. optB88-vdW is close kin to rev-vdW-DF2, so their agreement shows little. RPBE has no dispersion, so it binds large fragments too weakly, to the slab and to each other. A star marks what is adsorbed. Energies are electronic, with no zero-point energy unless they say so. PET-MAD ran with D3 dispersion. The slab is Ni56Si64, with its lowest 68 atoms held, in a cell of 1.54 nm² by 27.5 Å, with a dipole correction. Its k-mesh is 2×2 shifted for structures and 3×3 shifted for energies, which are extrapolated from a Gaussian smearing of 0.2 eV. Each energy had a search for lower electronic states. rev-vdW-DF2's also tested for a magnet, and the other methods have spin only where it found one. In a bond or a structure the slab's atoms are marked (s) and the layer's (l), and z is from the slab's highest atom under the layer alone. Atoms count as bonded within 1.22 times the sum of their covalent radii plus 0.1 Å, and hollows of different stacking aren't told apart. Wavenumbers are with the slab held still, so by the reduced mass the stretch of a bond to one of its atoms is too low, by up to about half where that atom is much the lighter. The layer is held still too, so the stretch of a heavy atom's bond to one of its light atoms can be several times too low. The layer's copies are spectators, and whatever the equation names is added to them. Every structure has that same count, which stay whole on the slab but are arranged anew, and its energy is taken against the layer alone, as its own search arranged it, which needn't be the lowest way. What is added can squeeze the spectators into the rest of a small cell, which can cost more than on a wide face at this coverage. Only a metal atom that is added, bare or in a complex, may bond to spectators, and not if one of its ligands is their like. Any other bond to one counts as another species, and so as another step. Whether such a layer would form, or last at a process's temperature, isn't tested here. Each reactant and product is at its lowest found, in a cell of its own with the whole layer. But Ni(tmeda)Cl2* was sought by landing the free molecule, so a lower form may lie behind a barrier. A path may pass through such a form, and the values still count from the given one.", "the_layer_alone_in_rev-vdW-DF2": {"copies_by_their_bonds": {"H to 1 Si": 4}}, "search": "The learned potential PET-MAD began 36 scans and 80 guesses with the bonds half made, tried tops in 48 further arrangements of the spectators, and refined the lowest. DFT tried 3 of its lowest paths, and a lower one may exist. Moves between sites, of the spectators too, are taken to be faster than the step.", "known_errors": ["Against 15 barriers of small molecules on Ru, Rh, Ir and NiAl, derived from measurements (three are those of functionals that match molecular beams, one of them RPBE), the mean absolute error was 0.41 eV (46% of the mean size) in rev-vdW-DF2, 0.50 (55%) in r²SCAN+rVV10, 0.35 (39%) in optB88-vdW and 0.16 (18%) in RPBE. On average rev-vdW-DF2 put the 7 from the gas 0.56 eV (77%) too low, the 5 splittings on the surface 0.29 eV (31%) too low and the 3 recombinations 0.28 eV (22%) too high. In rev-vdW-DF2, 29 differences between them of over 0.2 eV (0.87 on average) were 58% off, and 86% had the right sign. So rev-vdW-DF2 missed our pass mark (0.2 eV and 25%, with differences under 50% off and 85% right in sign). RPBE met it. Trends between faces are barely tested. No measured case had a halogen, a precursor or a large ligand, or was on Mo or a silicide.", "In all 26 whole reactions that were checked against tabulated enthalpies (of metal halides, carbonyls and RuO₄), all four methods put the way from the gaseous precursor to the film too far uphill, by a mean 1.6 to 1.9 eV a molecule (47% to 57% of the mean size). Their spread doesn't show this error, and how it's shared among the steps is unknown.", "That check is of clean faces. Among spectators only two values were checked, water's binding among O on Ru and CO's barrier to burning among O on Rh (with 0.44 of a layer, against the measured 0.5), and the mean absolute error was 0.18 eV (20% of the mean size) in rev-vdW-DF2, 0.33 (37%) in r²SCAN+rVV10, 0.18 (21%) in optB88-vdW and 0.27 (30%) in RPBE. These are too few for a pass.", "A lower arrangement may exist. A fragment that is no step's reactant has seldom had such a start.", "Of 161 random states and tops on covered faces, a search twice as long from another seed found one lower by over 0.1 eV for 29 (18%), by 1.12 eV at most, and only a higher one for 25. It found one for 1 of the 2 that had none.", "In 14 random cases with no spin in the narrower cells, VASP's r²SCAN+rVV10 gave the saddles' heights over their two ends within 0.008 eV of this program's on average (1.0% of their mean size), and 0.04 eV at worst."], "outcome": "The top is a saddle that was converged on DFT's forces, with a negative curvature along its mode. DFT relaxations from its two sides gave the structures before and after it. Those could stop at 0.05 eV/Å, so either may be a shelf and no true minimum.", "top_above_the_reactants_eV": {"covered": {"rev-vdW-DF2": 1.26, "r²SCAN+rVV10": 1.46, "optB88-vdW": 1.3, "RPBE": 1.07, "range": "0.39 eV, 31% of their mean size (0.20 eV without RPBE)"}}, "rates": {"about": "By transition-state theory, at kT/h over the highest in free energy of the top and the two sides, with no tunnelling, diffusion or count of equivalent paths. Where two fragments meet, a constant is per site, and is to be multiplied by both coverages. The adsorbate's atoms vibrate harmonically on a rigid slab, with imaginary modes and those under 50 cm⁻¹ raised to that, which understates the entropy of what is loosely bound. They leave out the layer's own vibrations and the entropy of its arrangements. The products apart have no energy here, so no rise to them is counted.", "°C": [200, 300, 400], "forward": {"rev-vdW-DF2_zero_point_change_to_the_top_eV": -0.11, "rev-vdW-DF2_prefactor_over_the_top_at_300_°C_per_s": "1.2e+13", "log10_rate_constant_per_s": {"rev-vdW-DF2": [0.7, 2.9, 4.5], "r²SCAN+rVV10": [-1.4, 1.2, 3.0], "optB88-vdW": [0.4, 2.6, 4.2], "RPBE": [2.8, 4.6, 5.9], "range": [4.2, 3.4, 2.9], "range_without_RPBE": [2.1, 1.7, 1.5]}}}, "in_rev-vdW-DF2": {"apart": {"Ni(tmeda)Cl2*": "Cl to 1 Si (×2)", "H*": "H to 1 Si"}, "along_the_path": {"before": {"eV_against_the_top_on_the_structures_mesh": -0.61, "parting_Ni1–Cl27_Å": 2.19, "forming_Cl27–H28_Å": 2.6, "bonded": "Cl to 1 Si; H to 1 Si"}, "top": {"eV_against_the_top_on_the_structures_mesh": 0.0, "parting_Ni1–Cl27_Å": 2.86, "forming_Cl27–H28_Å": 1.49, "bonded": "Cl to 1 Si; H to 1 Si"}, "after": {"eV_against_the_top_on_the_structures_mesh": -0.17, "parting_Ni1–Cl27_Å": 4.25, "forming_Cl27–H28_Å": 1.33, "bonded": "Ni to 1 Ni; Cl to 1 Si"}}, "at_the_top": {"bonds_to_the_slab_Å": {"Cl26–Si(s)": [2.22], "H28–Si(s)": [1.89]}, "own_bonds_Å": {"Ni1–N6": 2.15, "C2–N6": 1.48, "N6–C7": 1.48, "N6–C11": 1.49, "C11–C14": 1.52, "Ni1–N17": 2.03, "C14–N17": 1.49, "N17–C18": 1.49, "N17–C22": 1.48, "Ni1–Cl26": 2.25, "Cl27–H28": 1.49}, "bader_charge_e": -0.18, "bader_charges_e": {"Ni1": 0.62, "C2": 0.28, "N6": -0.93, "C7": 0.31, "C11": 0.3, "C14": 0.3, "N17": -0.94, "C18": 0.29, "C22": 0.28, "Cl26": -0.68, "Cl27": -0.46}, "work_function_eV": {"the_layer_alone": 4.91, "with_it": 3.58}, "moment_of_the_cell_μB": 1.04, "wavenumbers_cm-1": "206i 35 41 53 58 73 79 96 110 124 132 154 181 183 208 223 234 247 263 276 282 294 316 354 368 407 428 445 469 488 580 607 640 761 787 916 940 979 997 1003 1030 1044 1077 1079 1107 1144 1165 1192 1223 1228 1259 1273 1334 1363 1383 1386 1412 1415 1421 1423 1431 1436 1439 1445 1447 1448 1455 1469 2884 2890 2894 2898 2901 2935 2962 2986 2998 3001 3002 3022 3030 3046 3051 3064", "to_the_nearest_spectators_Å": ["H23–H(l) 2.33", "H3–H(l) 2.45", "Cl26–H(l) 3.56"], "structure_Å": "Ni1 0.00 0.00 2.68; C2 2.81 -1.10 2.65; H3 2.44 -1.86 1.94; H4 3.71 -1.50 3.15; H5 3.08 -0.20 2.09; N6 1.76 -0.79 3.63; C7 2.31 0.19 4.60; H8 2.65 1.08 4.06; H9 1.53 0.49 5.32; H10 3.16 -0.25 5.15; C11 1.33 -2.03 4.33; H12 2.14 -2.78 4.31; H13 1.14 -1.80 5.38; C14 0.08 -2.59 3.68; H15 -0.29 -3.46 4.25; H16 0.30 -2.93 2.65; N17 -0.96 -1.54 3.59; C18 -1.37 -1.09 4.94; H19 -2.23 -0.42 4.83; H20 -1.66 -1.96 5.56; H21 -0.57 -0.54 5.44; C22 -2.16 -2.10 2.92; H23 -2.90 -1.30 2.80; H24 -2.59 -2.92 3.53; H25 -1.88 -2.48 1.93; Cl26 0.94 1.94 2.05; Cl27 -2.39 1.53 3.03; H28 -2.22 1.32 1.56; Si(s) 1.29 1.45 -0.08; Si(s) -1.95 0.66 -0.20; H(l) -4.78 -1.12 1.44; H(l) 2.21 -4.25 1.44; H(l) 3.61 4.14 1.22"}}, "notes": ["Ni(tmeda)Cl2* is bound differently on the clean face (Ni to 1 Si; Cl to 1 Si (×2)), so the two faces' values are of unlike states.", "Some of the clean face's values are from a cell of another width.", "The clean face's top is no saddle.", "The two faces' tops are bound in unlike ways, so their difference includes a change of path."], "doubts": ["Some of these results are doubtful; see the notes after them."], "notes_on_the_results": {"doubts": ["In rev-vdW-DF2 1 of 5 starts of Ni(tmeda)Cl2* didn't stay as they were. The lowest of those became Ni(tmeda)* + 2 Cl*, 1.61 eV below the given state, which may be short-lived.", "On PET-MAD 17 of 112 starts of Ni(tmeda)Cl2* on the clean face broke up, so it may split as it lands. Its state is only the lowest that stayed whole."]}, "run_times": ["a search for a fragment's layers with the learned potential PET-MAD (157 atoms): 5,716 s on 16 vCPUs (Intel Xeon).", "anneals by molecular dynamics, and relaxations with a learned potential, and not DFT (124 atoms): 100 s on one shared H100.", "relaxations with a learned potential, and not DFT (124 atoms): 1 s on one shared H100.", "rev-vdW-DF2 relaxation of a slab in our DFT code, 4 runs (124 atoms): 77 to 171 s each on 16 vCPUs (AMD EPYC, Intel Xeon).", "rev-vdW-DF2 single point on a slab in our DFT code, with a search for lower electronic states, 3 runs (124 atoms): 57 to 465 s each on 16 vCPUs (AMD EPYC, Intel Xeon).", "a search for a fragment's poses with the learned potential PET-MAD (147 atoms): 1,884 s on 16 vCPUs (AMD EPYC).", "a search for a step's saddles with the learned potential PET-MAD, 2 runs (148 to 152 atoms): 5,169 to 12,301 s each on 16 vCPUs (AMD EPYC, Intel Xeon).", "a search for a fragment's poses among spectators with the learned potential PET-MAD (151 atoms): 620 s on 16 vCPUs (AMD EPYC).", "rev-vdW-DF2 search for a saddle and its ends in our DFT code, with the learned potential PET-MAD choosing the steps (152 atoms): 5,745 s on 16 vCPUs (Intel Xeon).", "r²SCAN+rVV10 single point on a slab in our DFT code, with a search for lower electronic states (124 atoms): 301 s on 16 vCPUs (Intel Xeon).", "optB88-vdW single point on a slab in our DFT code, with a search for lower electronic states (124 atoms): 85 s on 16 vCPUs (AMD EPYC).", "RPBE single point on a slab in our DFT code, with a search for lower electronic states (124 atoms): 105 s on 16 vCPUs (Intel Xeon).", "rev-vdW-DF2 single point on a slab in our DFT code, with a search for lower electronic states (152 atoms): 342 s on 32 vCPUs (AMD EPYC).", "r²SCAN+rVV10 single point on a slab in our DFT code, with a search for lower electronic states (152 atoms): 447 s on 32 vCPUs (AMD EPYC).", "optB88-vdW single point on a slab in our DFT code, with a search for lower electronic states (152 atoms): 368 s on 32 vCPUs (Intel Xeon).", "RPBE single point on a slab in our DFT code, with a search for lower electronic states (152 atoms): 314 s on 32 vCPUs (AMD EPYC).", "rev-vdW-DF2 force constants of an adsorbate by finite differences in our DFT code, 5 runs (152 atoms): 1,305 to 3,255 s each on 16 vCPUs (AMD EPYC, Intel Xeon)."]}